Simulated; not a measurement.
{"material": "amorphous As₈Te₈₄Se₈", "nominal_atomic_percent": {"As": 8.0, "Se": 8.0, "Te": 84.0}, "how_its_cells_were_made": "A learned potential (a NEP) cooled 6 melts of about 100 atoms (starting temperature 1200 K) at 0.7 K/ps, under 0.3 GPa, and another, PET-MAD, annealed them. VASP, in r²SCAN+rVV10 without spin, then relaxed each glass's atoms and volume at 0 K. The melts were cooled under a load, which was chosen to bring six trial glasses near their measured densities. So fast a quench leaves more disorder than a real glass has, and the composition may really crystallise or unmix.", "cell": "Number 3 of 6. One cell's values scatter about the glass's.", "atoms_in_the_cell": {"As": 8, "Se": 8, "Te": 84}, "structure": {"method": "A learned potential's quench, last relaxed in r²SCAN+rVV10 by our DFT code.", "cubic_cell_side_angstrom": 15.191, "positions_angstrom": {"As": [[2.12, 9.44, 6.33], [13.82, 11.99, 12.23], [15.05, 11.53, 4.3], [2.15, 7.94, 13.39], [8.63, 3.93, 5.49], [14.04, 8.3, 12.21], [8.38, 13.8, 9.36], [5.33, 7.3, 11.87]], "Se": [[3.77, 8.2, 5.05], [8.17, 11.91, 3.49], [11.66, 11.8, 11.11], [11.57, 9.73, 14.31], [3.87, 9.22, 12.13], [0.44, 9.63, 13.47], [14.98, 13.67, 10.93], [10.06, 4.82, 11.58]], "Te": [[2.92, 9.11, 8.82], [7.33, 5.63, 14.86], [10.92, 7.27, 14.43], [11.34, 5.3, 3.25], [2.52, 13.09, 13.55], [7.82, 0.4, 14.98], [4.78, 2.75, 5.46], [13.39, 13.27, 14.51], [9.93, 10.42, 4.78], [0.37, 7.43, 6.35], [12.19, 1.34, 1.91], [7.17, 5.17, 3.64], [13.26, 0.82, 13.97], [7.19, 3.14, 1.74], [13.44, 13.52, 4.92], [9.99, 12.07, 7.24], [13.27, 4.21, 13.28], [7.04, 13.23, 7.09], [4.65, 7.74, 1.57], [1.34, 5.34, 0.39], [1.31, 0.53, 6.98], [8.25, 12.24, 13.3], [7.47, 1.61, 6.04], [7.49, 5.41, 7.36], [0.85, 6.74, 11.35], [8.35, 9.77, 10.47], [6.55, 11.83, 11.08], [4.36, 2.65, 1.72], [1.75, 13.06, 3.29], [5.13, 0.96, 14.1], [5.71, 11.16, 3.77], [3.4, 13.25, 9.04], [14.66, 14.9, 2.55], [2.53, 9.5, 1.13], [11.22, 8.01, 8.5], [14.08, 10.78, 1.96], [0.83, 1.22, 14.21], [2.63, 13.42, 6.17], [1.31, 7.3, 2.5], [10.46, 8.28, 2.52], [10.33, 2.61, 9.36], [0.01, 3.5, 8.65], [10.61, 7.29, 11.31], [6.14, 9.01, 5.62], [10.2, 0.18, 7.95], [10.23, 13.72, 12.11], [1.15, 11.19, 9.61], [9.99, 10.66, 0.98], [7.08, 0.46, 10.73], [4.52, 0.24, 3.19], [8.94, 0.11, 3.68], [4.36, 14.47, 11.89], [1.02, 2.11, 3.44], [3.55, 1.92, 7.82], [13.22, 2.07, 10.2], [9.01, 7.63, 6.7], [6.91, 9.44, 1.03], [7.35, 2.88, 9.31], [11.18, 1.42, 4.63], [3.82, 5.6, 10.39], [0.76, 3.76, 12.85], [7.69, 8.22, 13.81], [2.12, 5.36, 6.95], [4.38, 3.54, 12.29], [10.2, 3.89, 0.67], [13.87, 9.65, 9.93], [12.61, 9.14, 5.93], [10.57, 14.2, 1.52], [13.41, 8.18, 2.65], [12.88, 14.59, 9.48], [7.48, 4.4, 11.86], [13.29, 5.59, 8.78], [12.85, 11.64, 7.23], [5.69, 13.47, 1.51], [4.37, 5.46, 14.61], [13.91, 4.03, 2.7], [13.65, 6.49, 15.01], [5.09, 11.23, 8.11], [2.59, 4.48, 4.32], [12.06, 5.22, 6.22], [9.75, 1.98, 13.81], [4.5, 11.62, 14.77], [6.52, 7.94, 9.6], [14.04, 3.28, 5.38]]}}, "density": {"method": "The volume that VASP's r²SCAN+rVV10 gave after the learned potential's quench.", "known_error": "It was about 4% under the measured density in 32 chalcogenide glasses and films.", "g_per_cm3": 5.66}, "thermal_conductivity": {"method": "Calculated by the harmonic theory of Allen and Feldman, in r²SCAN+rVV10 without spin, by our plane-wave PAW DFT code. That relaxed the cell's atoms again at its volume, to 0.003 eV/Å, and found its force constants by perturbation theory, at 300 eV and Γ. They were interpolated to 4×4×4 wavevectors. The long-ranged forces of the Born charges are left out in this cell, where the filled and empty levels at that k-point, which may be a defect's, lie within 0.5 eV, and the levels there are smeared by 0.05 eV. A mode's diffusivity sums its couplings to the others by the heat flux, and we gave that sum's delta function a Gaussian's standard deviation of 0.27 meV, which is four spacings of the lower half of the modes. The modes have Bose–Einstein statistics, and the structure is frozen at every temperature. Anharmonicity, the long free paths of sound waves, any electrons' heat and a film's interfaces are left out.", "known_error": "It usually reads low, and it failed its check on changes. For about 35 chalcogenide glasses and films at room temperature, it gave a median of about 0.75 of the measured value, and 0.6 to 1.15 for eight in ten. Most bulk selenides read about 0.7, as did Ge₂Sb₂Te₅, the best-measured film, while one laboratory's films and two Te-rich glasses mostly read high. It followed the changes among bulk Ge–Ga–Se glasses, but among like tellurides it did worse than assuming none. Other temperatures are unchecked, and many such glasses soften or crystallise below 600 K.", "cautions": ["Some of these results are doubtful; see the notes after them."], "at_300_k_w_per_m_k": 0.156, "along_x_y_and_z_at_300_k_w_per_m_k": [0.171, 0.151, 0.146], "by_temperature_w_per_m_k": {"100 K": 0.147, "150 K": 0.153, "200 K": 0.155, "250 K": 0.156, "300 K": 0.156, "400 K": 0.157, "500 K": 0.157, "600 K": 0.157}, "notes_on_the_results": {"cautions": ["In this cell, some interpolated modes away from Γ are imaginary, and are left out."]}}, "run_times": ["r²SCAN+rVV10 relaxation, perturbation theory and Allen–Feldman sums in our DFT code (100 atoms): 3,174 s on 16 vCPUs (AMD EPYC)."]}